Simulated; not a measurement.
{"formula": "CoP4O12", "space_group": "P-1", "property": "refractive index and optical absorption", "method": {"name": "r²SCAN+U by independent particles, moved to HSE06's gap, without excitons, local fields, phonons or spin–orbit coupling", "program": "dft", "known_error": "We have no test on magnets, and in our tests on 54 other crystals with direct gaps over 1.2 eV, it missed the refractive index measured below the gap by 3% on average."}, "notes": ["In a magnet one shift for all transitions is crude, and those within an ion's own shell, which colour many such crystals, are missing.", "The onsets share the error of HSE06's gap. In our tests on 44 magnetic insulators of 3d metals, HSE06 missed the measured gap, mostly an edge of absorption, by 0.7 eV on average, and was usually too wide.", "Coordinates of k are in the reciprocal axes of the conventional cell.", "The remaining notes are on the crystal's structure and ground state.", "In our tests on oxides, the gap in r²SCAN with a U missed measured ones by 0.5 eV on average, and was about as often too wide as too narrow.", "r²SCAN+U can choose the wrong magnetic order, or give one to a crystal that really has none.", "With a U, an order of the d orbitals can distort a crystal far more than it really does."], "values": {"refractive_index_at_long_wavelengths": 1.8, "electronic_permittivity": 3.23, "refractive_index_at_589_nm": 1.91, "refractive_index_at_589_nm_by_polarisation": {"at 55° from c": 1.72, "at 3° from a": 1.75, "at 35° from c": 2.21}, "birefringence_at_long_wavelengths": 0.332, "birefringence_at_589_nm": 0.494, "abbe_number": 7.0, "onset_of_direct_absorption_at_1_per_μm_eV": 2.99, "onset_above_band_gap_eV": 0.06, "onset_of_direct_absorption_at_10_per_μm_eV": 3.09, "direct_absorption_at_589_nm_per_μm": 0, "efficiency_of_an_ideal_solar_cell_0.5_μm_thick_by_direct_absorption_percent": 4.6}, "structure": {"cell": {"a": 7.182, "b": 7.642, "c": 9.141, "alpha": 107.93, "beta": 90.49, "gamma": 117.66}, "sites": [["Co", "1a", 0, 0, 0], ["Co", "1f", 0.5, 0, 0.5], ["P", "2i", 0.0605, 0.8132, 0.6237], ["P", "2i", 0.212, 0.4106, 0.919], ["P", "2i", 0.2533, 0.8134, 0.1257], ["P", "2i", 0.3072, 0.5914, 0.5785], ["O", "2i", 0.0265, 0.657, 0.156], ["O", "2i", 0.0287, 0.9314, 0.7738], ["O", "2i", 0.1353, 0.655, 0.6512], ["O", "2i", 0.17, 0.3484, 0.4842], ["O", "2i", 0.197, 0.3033, 0.0338], ["O", "2i", 0.2005, 0.9326, 0.53], ["O", "2i", 0.2292, 0.9468, 0.0443], ["O", "2i", 0.314, 0.6567, 0.0035], ["O", "2i", 0.3328, 0.3708, 0.7907], ["O", "2i", 0.4074, 0.7086, 0.4701], ["O", "2i", 0.4153, 0.9237, 0.2703], ["O", "2i", 0.4672, 0.6272, 0.7069]], "relaxed_in": "r²SCAN+U (U = 2.3 eV on Co)", "starting_structure": "a calculated one from the Alexandria database"}, "ground_state": {"method": "r²SCAN+U", "program": "dft", "energy_above_hull_meV_per_atom": 76, "magnetic_order": "ferrimagnetic", "kind_of_order_is_decided_in_this_method": false}, "notes_on_the_results": {"notes": ["Every transition is moved up by 1.25 eV, which makes the least direct gap 2.98 eV, as in HSE06. The band gap in HSE06 is 2.93 eV, and without phonons nothing is absorbed between the two.", "The transition across r²SCAN+U's least direct gap, at a point near k = (0.19, −0.17, 0.27), is weak: its Kane energy 2|p|²/m is 0.07 eV, as a mean over polarisations. No transition at that point up to 3.0 eV higher has a mean Kane energy of 1 eV.", "Some polarisation reaches 1 per μm at 2.98 eV, and at 3.11 eV all of them do, a spread of 0.13 eV. The first polarisation lies at 18° from c and the last at 25° from a, 81° apart.", "Up to 10 eV, the mean ε₂, smoothed by 0.1 eV, has peaks of 3.4 at 3.6 eV and 0.38 at 8.4 eV.", "Sunlight (AM1.5G) offers 2.2 mA/cm² above the band gap of 2.93 eV, of which a film 500 nm thick on a mirror, with no reflection at its front, absorbs 1.9. With only the radiative loss of a perfect absorber with that gap, a film's efficiency would be 4.6%.", "The remaining notes are on the crystal's structure and ground state.", "The crystal's relaxation began in space group C2/c with 34 atoms in the primitive cell, and didn't keep that symmetry."]}, "run_times": {"this_property": ["HSE06 single point with band energies (34 atoms, 3×3×3 k-mesh, bands at 9 k-points, spin-polarised): 75 s on 16 vCPUs (AMD EPYC).", "r²SCAN+U single point with independent-particle optics (34 atoms, 120 k-points, 214 bands, k·p interpolation between the k-points, spin-polarised): 5.0 min on 16 vCPUs (Intel Xeon).", "r²SCAN+U single point with independent-particle optics (34 atoms, 120 k-points, 1 k-point for the optics, 57 empty bands, spin-polarised): 6.8 min on 16 vCPUs (Intel Xeon).", "Together these used 3.5 vCPU-hours."]}}